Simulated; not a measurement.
{"formula": "CaAl2Te4", "space_group": "P4/nbm", "property": "electric field gradients and quadrupole couplings", "method": {"name": "r²SCAN+rVV10", "program": "dft", "known_error": "In our tests on 74 crystals, 83 quadrupole couplings of various elements lay typically 10% from the measured ones, and within 25% four times in five, though small ones can be far off."}, "notes": ["The gradients are for atoms at rest. Vzz is the tensor's principal value of largest size. A coupling is the size of eQVzz/h, for the isotope's tabulated quadrupole moment Q (Stone, IAEA, INDC(NDS)-0833, 2021). A site's number counts its element's sites in the structure's order.", "Spin–orbit coupling is left out, which can move the gradients at and beside Te. In our tests it moved some heavy elements' by next to nothing, and Bi's in Bi₂Se₃ by over half.", "The remaining notes are on the crystal's structure and ground state.", "The gap in r²SCAN+rVV10 is typically 20 to 30% too narrow, by our tests.", "With spin–orbit coupling a gap in r²SCAN+rVV10 is usually too narrow, so it needn't be nearer the real one than the gap without."], "structure": {"origin_choice": 2, "cell": {"a": 8.08, "c": 6.703}, "sites": [["Ca", "2a", 0.25, 0.25, 0], ["Al", "2c", 0.75, 0.25, 0], ["Al", "2d", 0.75, 0.25, 0.5], ["Te", "8m", 0.0725, 0.9275, 0.2474]], "relaxed_in": "r²SCAN+rVV10", "starting_structure": "a calculated one, made by putting other elements into a structure from the Materials Project or the Crystallography Open Database and relaxing it with the learned potential PET-OMat"}, "values": {"sites": {"Ca": {"Vzz_1e21_V_per_m2": 0.76, "asymmetry": 0.0, "isotope": "43Ca", "quadrupole_coupling_size_MHz": 0.753, "highest_NQR_line_MHz": 0.161}, "Al1": {"Vzz_1e21_V_per_m2": -0.28, "asymmetry": 0.0, "Vzz_axis": "along c", "isotope": "27Al", "quadrupole_coupling_size_MHz": 0.99, "highest_NQR_line_MHz": 0.297}, "Al2": {"Vzz_1e21_V_per_m2": -0.34, "asymmetry": 0.0, "Vzz_axis": "along c", "isotope": "27Al", "quadrupole_coupling_size_MHz": 1.2, "highest_NQR_line_MHz": 0.361}, "Te": {"Vzz_1e21_V_per_m2": -22.6, "asymmetry": 0.53}}}, "ground_state": {"method": "r²SCAN+rVV10", "program": "dft", "energy_above_hull_meV_per_atom": 7, "magnetic_order": "none"}, "notes_on_the_results": {"notes": ["By Löwdin's projections, Al1's p orbital along the axis of Vzz holds 0.59 electrons, and the two across it 0.64 each on average; Al2's p orbital along the axis of Vzz holds 0.59 electrons, and the two across it 0.60 each on average. These counts move charge from anions to cations, so they compare only between sites with like neighbours, and to about 0.03 electron. In our tests an imbalance of under 0.2 electron followed the gradient poorly."]}, "run_times": {"this_property": ["r²SCAN+rVV10 single point with electric field gradients (14 atoms, 96 k-points): 20 s on 4 vCPUs (AMD EPYC).", "r²SCAN+rVV10 single point (14 atoms, 96 k-points): 31 s on 4 vCPUs (AMD EPYC).", "Together these used 3.4 vCPU-minutes."]}}